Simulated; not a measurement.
{"formula": "Pd", "space_group": "Fm-3m", "property": "surface energy and work function", "of": {"face": "(1 1 1)", "termination": "Pd, with Pd at 2.26 Å beneath it as cut"}, "method": {"name": "r²SCAN on a slab", "program": "dft", "known_error": "In our r²SCAN tests on four faces of Fe and Ni, work functions were 0.25 to 1.0 eV too low, and Fe's mean surface energy matched measurement; other magnets' are untested."}, "notes": ["The slab was started in the crystal's magnetic order, and no other was tried at the face.", "The surface stress is rough: in our test on one face of a metal, it went from 0.8 to 1.9 N/m with the mesh and the thickness.", "The moments are sizes, for each element's outermost atoms, however deep those lie. Each is within a sphere whose radius is about 0.4 of its atom's shortest bond, so a change in that bond at the face changes the value by that alone.", "The cut breaks 45.3 Pd–Pd (2.77 Å) bonds per nm², for the two new faces together.", "The slab is bare and stoichiometric. A learned potential (PET-OMat) chose its cut and starting positions, from which r²SCAN relaxed it. A reconstruction may have been missed, and no other thickness was tried."], "caution": "The crystal's structure or ground state is in some doubt; see the notes after the results.", "values": {"surface_energy_J_per_m2": 1.54, "work_function_eV": 5.19, "tensile_surface_stress_averaged_over_directions_N_per_m": 2.4, "outer_atoms_move_out_from_slab_middle_A": {"Pd": -0.01}, "moment_within_spheres_of_topmost_atoms_μB": {"Pd": 0.39}, "their_moment_within_spheres_in_the_crystal_μB": {"Pd": 0.44}}, "measured": ["The measured work function is 5.33 eV, on a polycrystal (quoted by Tran et al., arXiv:1902.07811, 2019).", "The measured work function is 5.48 ± 0.23 eV, on the (100) face (quoted by Patra et al., arXiv:1702.08515, 2017).", "The measured work function is 5.07 ± 0.2 eV, on the (110) face (quoted by Patra et al., arXiv:1702.08515, 2017).", "The measured work function is 5.67 ± 0.12 eV, on the (111) face (quoted by Patra et al., arXiv:1702.08515, 2017).", "A measured value depends on the face, and on how clean and flat the surface was.", "Measured on Pd (fcc, Fm-3m): mean surface energy 2.1 J/m².", "Measured: work function 5.55 eV ((111) face).", "Measured: work function 5.67 eV ((111) face, from a review of measurements)."], "structure": {"cell": {"a": 3.912}, "sites": [["Pd", "4a", 0, 0, 0]], "relaxed_in": "r²SCAN", "starting_structure": "a measured one from the Crystallography Open Database", "slab": {"atoms": 7, "thickness_A": 15.8, "surface_cell": {"a": 2.77, "b": 2.77, "gamma": 120.0}}}, "ground_state": {"method": "r²SCAN", "program": "dft", "energy_above_hull_meV_per_atom": 0, "magnetic_order": "ferromagnetic"}, "notes_on_the_results": {"notes": ["The remaining notes are on the crystal's structure and ground state.", "Learned potentials relaxed some other structures of this formula and put them higher, and DFT didn't calculate them, so one may still be lower.", "DFT often gives a metal weak moments that the real one lacks, so this one's may not be real."]}, "run_times": {"this_property": ["The learned potential PET-OMat, screening and relaxations of candidate slabs, 3 runs (at most 96 atoms): from 17 s to 27 s (both of those: 1 face) on 16 vCPUs (AMD EPYC), summing to 71 s.", "r²SCAN relaxation in a fixed cell, 4 runs (spin-polarised, cell with vacuum): from 15 s (7 atoms, 196 k-points, 2 steps) to 4.7 min (22 atoms, 70 k-points, 3 steps) on 16 vCPUs (Intel Xeon), summing to 7.7 min.", "r²SCAN single point, 5 runs (spin-polarised): from 65 s (7 atoms, 400 k-points, cell with vacuum) to 3.3 min (1 atom, 13,160 k-points) on 4 vCPUs, summing to 10 min.", "r²SCAN single point, 3 runs (spin-polarised): from 94 s (11 atoms, 280 k-points, cell with vacuum) to 4.9 min (22 atoms, 140 k-points, cell with vacuum) on 16 vCPUs, summing to 8.3 min.", "Together these used 5.2 vCPU-hours.", "These runs were for 4 cuts of its faces together."]}}